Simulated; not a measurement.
{"formula": "Mn4Pd5Zn", "space_group": "P4/mmm", "property": "magnetic ground state among collinear orders", "method": {"name": "r²SCAN", "program": "dft", "known_error": "On metals of V to Ni other than oxides and halides in our tests, it told rightly whether a magnet has a net moment or is an antiferromagnet in 82 of 96, made strong magnets' net moments 14% too large on average, and gave moments to 13 of 22 that have no magnetic order. Its competing phases and elements may have used any of our builds. Put on one zero, their energies agreed within 0.13 meV per atom in nine of ten, but about one magnetic run in fifty ended in another state."}, "notes": ["The moments are spins alone, and a site's is that within a sphere whose radius is about 0.4 of its atom's shortest bond.", "A label such as Mn1 counts that element's sites, in the structure's order.", "Plain r²SCAN's moments in the antiferromagnetic metals that we tested were about right where the measured ones are large, but 1 to 2 μB too high where those are about 2 μB or less. Plain r²SCAN also gives moments, small or large, to many metals that have no magnetic order.", "r²SCAN's large moments on Mn made several metals' volumes over 5% too large in our tests."], "caution": "Some of these results are doubtful; see the notes after them.", "values": {"magnetic_order": "antiferromagnetic", "kind_of_order_is_decided_in_this_method": true, "net_moment_μB_per_formula_unit": 0.0, "site_moments_μB": {"Mn1": [4.13, -4.13], "Mn2": [4.11, -4.11]}, "list_of_orders": [{"order": "the ground state's order (spins opposed in all of the Mn1–Mn1 pairs at 2.86 Å, none at 3.61 Å, none of the Mn1–Mn2 pairs at 3.61 Å and none of the Mn2–Mn2 pairs at 6.97 Å)", "energy_meV_per_magnetic_atom": -211}, {"order": "spins opposed in all of the Mn1–Mn1 pairs at 2.86 Å, none at 3.61 Å, none of the Mn1–Mn2 pairs at 3.61 Å and all of the Mn2–Mn2 pairs at 6.97 Å", "energy_meV_per_magnetic_atom": -192}, {"order": "spins opposed in all of the Mn1–Mn1 pairs at 2.86 Å, all at 3.61 Å, all of the Mn1–Mn2 pairs at 3.61 Å and all of the Mn2–Mn2 pairs at 6.97 Å", "energy_meV_per_magnetic_atom": -114}, {"order": "parallel spins", "energy_meV_per_magnetic_atom": 0}]}, "structure": {"cell": {"a": 2.858, "c": 17.805}, "sites": [["Mn", "2g", 0, 0, 0.1014], ["Mn", "2g", 0, 0, 0.3043], ["Pd", "1c", 0.5, 0.5, 0], ["Pd", "2h", 0.5, 0.5, 0.2025], ["Pd", "2h", 0.5, 0.5, 0.4051], ["Zn", "1b", 0, 0, 0.5]], "relaxed_in": "r²SCAN", "starting_structure": "a calculated one from the Alexandria database"}, "ground_state": {"method": "r²SCAN", "program": "dft", "energy_above_hull_meV_per_atom": 0}, "notes_on_the_results": {"notes": ["By their coarse meshes of k-points, the list's energies can be several meV off.", "The crystal's relaxation moved far from the starting structure.", "Spins are opposed in all of the Mn1–Mn1 pairs at 2.86 Å and in all of the Mn2–Mn2 pairs at 2.86 Å. The spins form alternating (110) layers, 2.0 Å apart.", "This is the lowest state found from 41 collinear starts. The list's distances and energies, per Mn, are from rougher runs with fewer k-points, on one structure close to the final one. With the two compared states relaxed and with the full k-points, this state lies 161 meV per Mn below parallel spins. The list leaves out further states, from +11.9 up."]}}